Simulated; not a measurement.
{"material": "amorphous SiO₂/largely crystalline HfO₂ with an oxide layer of 75% W and 25% Ce", "family": "dipole layers between amorphous silica and largely crystalline hafnia", "design": {"dopant": "W", "codopant": "Ce", "share": 25}, "added_cations_1e14_per_cm2": {"Ce": 1.81, "W": 5.44}, "method": "Learned potentials made this structure. NEP89 quenched the two films, and PET-MAD relaxed them, and then, with every mass set to 25 u, melted the middle of the stack at 5000 K, held it at 3200 K for 4.5 ps, cooled it to 1400 K in 9 ps and then to 100 K, and relaxed it. r²SCAN at 500 eV (PAW, Γ point, dipole correction) then relaxed it for up to 12 steps, towards 0.12 eV/Å. Atoms tagged 0 stayed where the potentials put them, and those tagged 2 moved as one body. The undoped stacks' and crystalline oxides' values were calculated beforehand in the DFT code, with the same PAW files. A threshold shift is the vacuum step of a blank, which is the same stack with a layer of HfO₂, less this stack's.", "check_against_measurements": "This method missed its check: for six elements, differences between mean shifts were 0.32 V off, where 0.25 was allowed and predicting no change gives 0.44. That supports a large change's direction, and not its size. The other quantities are unchecked. No measured shift was compared for Ce. No measured shift was compared for W.", "limits": "There is no silicon channel, gate metal or fixed charge, and the layer was put at the interface by hand. The potentials have no explicit long-range electrostatics. PET-MAD's energies favour large dipoles more than r²SCAN's do, so it probably exaggerates differences between layers. The slab's free faces can set its gap. The melt's height is fixed by an assumed volume for each oxide, which the added thickness mostly repeats.", "note": "This is one small glass. Its step scatters from glass to glass by 0.6 to 1.2 V, depending on the layer, so only the mean of many is a prediction. A state's shares are as the DFT code divides it among the atoms, and another division would give other shares.", "zero_of_the_shifts": "The blank only adds HfO₂ to HfO₂, which should shift nothing, yet its vacuum step lies 0.26 ± 0.05 V from that of the stack with no layer, for an unknown cause. So the zero of these shifts is unsure by about that much, and those from the blank were mostly more negative than the measured ones.", "threshold_shift_of_all_cells_V": {"mean": -0.38, "standard_error": 0.066, "cells": 123, "mean_from_the_stack_with_no_layer": -0.108}, "r2SCAN": {"vacuum_step_hafnia_less_silica_eV": -0.465, "slab_gap_eV": 1.311, "highest_filled_state_shares": {"O": 0.94, "Si": 0.0, "Hf": 0.06, "Ce": 0.0, "W": 0.0}, "lowest_empty_state_shares": {"O": 0.04, "Si": 0.0, "Hf": 0.0, "Ce": 0.95, "W": 0.01}, "threshold_shift_V": -1.106, "largest_force_left_eV_per_angstrom": 0.082, "dopants": {"Ce": {"effective_coordination_number": 4.65, "oxygen_bond_angstrom": 2.202, "share_of_its_oxygens_on_Si": 0.3, "share_of_its_oxygens_on_Hf": 0.2}, "W": {"effective_coordination_number": 4.3, "oxygen_bond_angstrom": 1.818, "share_of_its_oxygens_on_Si": 0.26, "share_of_its_oxygens_on_Hf": 0.37}}, "Si_O_Si_bridges": 43, "oxygens_on_one_Si": 10, "O_O_bonds": 0}, "structure_from_the_learned_potentials": {"cell_angstrom": [10.5, 10.5, 31.0], "elements": "O Si Si O O Si Si O O Si O O O O O O Si Si O O O O O Si O O O O O Si O O Si Si Si O O O O O Si O Si O O Si O Si O O O O O O Si Si Si O Si O Si O O O O O Si Si Si O O O O O O O Hf O O Hf Hf O Hf O Hf O O Hf O O O Hf O O Hf O Hf O O Hf O O O O Hf O O O Hf Hf O O O Hf O Hf O Hf O O O Hf O Hf O Hf O O O Hf O O Hf O O Hf O Hf O O O Hf O O O O O O O O O Ce O O W O O W W O O O O O O W W O O Ce O O W O", "tags": "011101101001001000001100111100000101100011010011010001100011010011011000122121121211212112122221111211222212211222212111211221121211122122112122111111111111111111111111111111", "positions_angstrom": [[3.617, 1.126, 7.624], [10.362, 2.776, 11.169], [7.993, 1.304, 11.952], [7.912, 0.846, 10.404], [2.63, 7.328, 5.797], [7.175, 6.742, 12.07], [2.316, 1.59, 12.548], [6.095, 4.151, 6.034], [8.026, 8.102, 12.335], [1.507, 3.139, 6.42], [9.418, 0.23, 6.251], [1.965, 8.688, 10.075], [2.141, 4.634, 6.181], [0.182, 6.115, 6.243], [5.883, 2.933, 10.471], [10.441, 2.784, 6.088], [6.279, 2.517, 6.225], [1.749, 6.162, 6.573], [7.219, 9.412, 7.103], [8.988, 1.961, 8.174], [2.179, 0.06, 11.973], [9.038, 2.528, 12.11], [2.459, 2.173, 5.524], [8.832, 9.543, 7.204], [7.441, 3.569, 14.632], [4.262, 9.282, 10.689], [10.467, 8.845, 13.042], [2.601, 7.36, 12.595], [9.32, 8.074, 6.808], [2.61, 7.685, 8.893], [4.846, 8.746, 6.564], [6.202, 2.205, 7.824], [6.778, 5.261, 7.025], [8.882, 9.04, 13.344], [9.443, 6.507, 7.179], [10.422, 1.453, 10.206], [6.481, 1.619, 12.54], [1.699, 2.822, 8.015], [9.465, 6.393, 8.811], [7.808, 2.2, 5.773], [8.77, 4.766, 16.955], [5.752, 7.071, 11.333], [3.26, 8.761, 6.341], [0.23, 6.572, 11.044], [5.09, 1.649, 5.508], [9.194, 1.832, 6.549], [2.86, 1.102, 9.85], [2.808, 10.063, 10.558], [9.324, 9.931, 8.702], [8.14, 5.846, 11.081], [3.969, 6.852, 9.207], [2.619, 8.9, 7.818], [6.53, 4.688, 8.525], [1.274, 2.704, 11.946], [5.308, 2.657, 11.968], [3.077, 2.262, 8.651], [6.088, 8.315, 7.47], [6.265, 6.781, 6.98], [9.561, 5.714, 10.296], [10.091, 4.164, 10.361], [3.602, 1.123, 5.993], [3.839, 2.056, 12.163], [8.343, 5.433, 6.68], [1.749, 6.509, 8.181], [8.431, 0.084, 12.931], [8.456, 8.946, 14.877], [5.746, 3.326, 8.902], [9.165, 0.892, 9.363], [4.946, 7.858, 10.201], [5.972, 8.356, 9.103], [3.092, 10.142, 5.49], [4.138, 3.494, 8.751], [9.619, 6.51, 20.986], [0.34, 7.936, 23.486], [0.388, 9.687, 25.441], [4.192, 9.376, 21.833], [1.754, 9.686, 23.966], [6.907, 9.612, 21.824], [8.477, 5.965, 15.928], [7.003, 2.679, 23.984], [5.577, 8.0, 21.351], [5.592, 0.934, 23.496], [7.77, 2.718, 19.941], [1.775, 0.88, 19.901], [9.595, 4.43, 25.076], [5.898, 8.953, 15.141], [8.447, 9.683, 25.506], [0.254, 4.631, 21.367], [1.596, 6.181, 21.844], [8.114, 4.429, 23.698], [4.021, 5.354, 18.568], [7.003, 6.18, 23.984], [3.19, 9.684, 25.5], [8.449, 6.183, 25.506], [1.754, 2.685, 23.963], [9.782, 9.472, 20.866], [0.425, 7.927, 21.386], [0.952, 0.694, 16.592], [9.107, 9.909, 18.146], [7.006, 9.681, 23.98], [4.331, 6.191, 21.435], [1.552, 9.726, 21.88], [5.633, 2.679, 25.457], [5.588, 4.428, 23.498], [1.753, 6.186, 23.966], [2.869, 7.936, 23.682], [4.289, 0.609, 19.603], [8.118, 7.931, 23.693], [9.593, 7.932, 25.076], [5.377, 4.378, 21.448], [6.833, 6.113, 21.745], [5.589, 7.924, 23.497], [8.448, 2.679, 25.51], [9.595, 0.932, 25.075], [5.634, 6.177, 25.457], [3.066, 6.377, 19.927], [0.338, 4.434, 23.485], [3.053, 9.633, 20.344], [1.971, 1.502, 14.134], [5.29, 4.002, 12.855], [0.39, 2.685, 25.442], [0.327, 0.882, 21.336], [5.963, 9.481, 17.773], [4.336, 4.433, 25.078], [5.633, 9.681, 25.447], [3.176, 2.379, 19.324], [9.014, 4.148, 20.553], [2.872, 0.933, 23.68], [10.157, 3.974, 16.48], [4.336, 7.932, 25.078], [6.757, 2.85, 21.72], [4.914, 2.695, 18.336], [7.976, 9.906, 20.177], [2.868, 4.438, 23.682], [0.389, 6.183, 25.443], [5.593, 4.611, 17.617], [0.342, 0.939, 23.484], [4.338, 0.932, 25.077], [1.3, 4.985, 19.624], [1.012, 2.767, 21.721], [8.12, 0.931, 23.69], [7.909, 6.037, 19.91], [3.191, 2.684, 25.493], [3.191, 6.186, 25.497], [6.48, 4.432, 19.721], [6.867, 6.308, 18.116], [1.711, 5.888, 17.016], [6.134, 1.389, 16.538], [7.581, 3.802, 17.482], [3.713, 3.476, 20.834], [1.98, 3.184, 17.857], [7.142, 7.586, 16.332], [8.916, 1.284, 20.852], [4.27, 8.058, 19.677], [2.753, 0.394, 15.495], [8.679, 1.062, 15.882], [7.298, 8.004, 19.957], [0.872, 4.629, 17.771], [0.893, 7.24, 12.652], [4.331, 0.602, 14.664], [3.594, 0.543, 17.191], [9.53, 5.44, 18.302], [5.787, 5.916, 15.86], [6.811, 6.076, 13.478], [0.498, 6.096, 13.849], [9.756, 0.826, 17.241], [5.411, 0.634, 17.993], [1.743, 8.011, 19.867], [2.404, 9.267, 15.185], [6.628, 0.251, 14.791], [6.905, 0.96, 19.205], [4.979, 3.722, 15.691], [6.055, 4.552, 14.486], [9.541, 2.131, 18.434]]}, "structure_after_r2SCAN": {"cell_angstrom": [10.5, 10.5, 31.0], "elements": "O Si Si O O Si Si O O Si O O O O O O Si Si O O O O O Si O O O O O Si O O Si Si Si O O O O O Si O Si O O Si O Si O O O O O O Si Si Si O Si O Si O O O O O Si Si Si O O O O O O O Hf O O Hf Hf O Hf O Hf O O Hf O O O Hf O O Hf O Hf O O Hf O O O O Hf O O O Hf Hf O O O Hf O Hf O Hf O O O Hf O Hf O Hf O O O Hf O O Hf O O Hf O Hf O O O Hf O O O O O O O O O Ce O O W O O W W O O O O O O W W O O Ce O O W O", "tags": "011101101001001000001100111100000101100011010011010001100011010011011000122121121211212112122221111211222212211222212111211221121211122122112122111111111111111111111111111111", "positions_angstrom": [[3.617, 1.126, 7.624], [10.458, 2.776, 11.147], [8.087, 1.346, 11.954], [7.966, 0.877, 10.415], [2.63, 7.328, 5.797], [7.274, 6.803, 12.049], [2.454, 1.628, 12.542], [6.095, 4.151, 6.034], [8.124, 8.167, 12.311], [1.507, 3.139, 6.42], [9.418, 0.23, 6.251], [1.978, 8.705, 10.083], [2.141, 4.634, 6.181], [0.182, 6.115, 6.243], [5.946, 2.975, 10.471], [10.441, 2.784, 6.088], [6.279, 2.517, 6.225], [1.749, 6.162, 6.573], [7.219, 9.412, 7.103], [8.988, 1.961, 8.174], [2.278, 0.087, 12.002], [9.147, 2.554, 12.103], [2.459, 2.173, 5.524], [8.832, 9.543, 7.204], [7.586, 3.647, 14.598], [4.286, 9.277, 10.689], [10.608, 8.862, 12.886], [2.771, 7.367, 12.47], [9.32, 8.074, 6.808], [2.61, 7.685, 8.893], [4.846, 8.746, 6.564], [6.202, 2.205, 7.824], [6.778, 5.261, 7.025], [9.045, 9.089, 13.279], [9.443, 6.507, 7.179], [10.483, 1.452, 10.178], [6.607, 1.687, 12.562], [1.699, 2.822, 8.015], [9.465, 6.393, 8.811], [7.808, 2.2, 5.773], [9.248, 5.033, 16.954], [5.836, 7.088, 11.316], [3.26, 8.761, 6.341], [0.356, 6.542, 10.971], [5.09, 1.649, 5.508], [9.194, 1.832, 6.549], [2.872, 1.095, 9.84], [2.846, 10.071, 10.569], [9.324, 9.931, 8.702], [8.24, 5.879, 11.093], [3.969, 6.852, 9.207], [2.619, 8.9, 7.818], [6.53, 4.688, 8.525], [1.37, 2.702, 11.927], [5.422, 2.704, 11.991], [3.077, 2.262, 8.651], [6.088, 8.315, 7.47], [6.265, 6.781, 6.98], [9.634, 5.707, 10.282], [10.162, 4.156, 10.326], [3.602, 1.123, 5.993], [3.954, 2.086, 12.089], [8.343, 5.433, 6.68], [1.749, 6.509, 8.181], [8.565, 0.133, 12.918], [8.778, 9.014, 14.847], [5.746, 3.326, 8.902], [9.202, 0.898, 9.362], [4.963, 7.849, 10.212], [5.972, 8.356, 9.103], [3.092, 10.142, 5.49], [4.138, 3.494, 8.751], [10.169, 6.818, 20.993], [0.946, 8.249, 23.509], [0.994, 10.0, 25.464], [4.782, 9.689, 21.835], [2.36, 9.999, 23.989], [7.488, 9.904, 21.852], [8.894, 6.17, 15.881], [7.609, 2.992, 24.008], [6.148, 8.302, 21.373], [6.198, 1.247, 23.519], [8.309, 3.003, 19.963], [2.313, 1.163, 19.931], [10.201, 4.743, 25.1], [6.208, 9.049, 14.931], [9.053, 9.996, 25.529], [0.789, 4.938, 21.383], [2.171, 6.477, 21.85], [8.72, 4.742, 23.721], [4.521, 5.619, 18.638], [7.609, 6.493, 24.007], [3.796, 9.997, 25.524], [9.055, 6.496, 25.529], [2.36, 2.998, 23.986], [10.321, 9.78, 20.993], [0.984, 8.226, 21.419], [1.432, 0.936, 16.636], [9.708, 10.143, 18.263], [7.612, 9.994, 24.003], [4.906, 6.496, 21.469], [2.137, 10.022, 21.9], [6.239, 2.992, 25.48], [6.194, 4.742, 23.521], [2.359, 6.499, 23.989], [3.475, 8.249, 23.705], [4.83, 0.899, 19.589], [8.724, 8.244, 23.716], [10.199, 8.245, 25.099], [5.948, 4.687, 21.486], [7.419, 6.414, 21.751], [6.195, 8.238, 23.521], [9.054, 2.992, 25.533], [10.201, 1.246, 25.098], [6.24, 6.491, 25.48], [3.604, 6.684, 19.994], [0.944, 4.748, 23.508], [3.619, 9.921, 20.362], [2.265, 1.599, 14.147], [5.39, 4.039, 12.892], [0.996, 2.998, 25.465], [0.885, 1.173, 21.379], [6.532, 9.912, 17.408], [4.942, 4.746, 25.102], [6.238, 9.995, 25.47], [3.677, 2.667, 19.409], [9.57, 4.438, 20.52], [3.478, 1.246, 23.703], [10.646, 4.25, 16.505], [4.942, 8.245, 25.102], [7.343, 3.159, 21.742], [5.421, 2.973, 18.403], [8.552, 10.198, 20.222], [3.473, 4.751, 23.705], [0.995, 6.496, 25.466], [6.067, 4.864, 17.671], [0.948, 1.252, 23.507], [4.944, 1.245, 25.1], [1.784, 5.339, 19.613], [1.564, 3.082, 21.691], [8.726, 1.245, 23.713], [8.457, 6.338, 19.903], [3.797, 2.998, 25.516], [3.797, 6.499, 25.521], [7.015, 4.724, 19.74], [7.331, 6.587, 18.122], [2.225, 6.111, 16.957], [6.544, 1.828, 16.51], [8.059, 4.075, 17.486], [4.28, 3.762, 20.894], [2.47, 3.458, 17.93], [7.478, 7.734, 16.267], [9.485, 1.592, 20.842], [4.83, 8.346, 19.692], [3.175, 0.638, 15.553], [9.084, 1.133, 15.945], [7.839, 8.319, 19.934], [1.377, 4.902, 17.779], [1.059, 7.266, 12.535], [4.728, 0.92, 14.669], [4.093, 0.84, 17.205], [10.003, 5.758, 18.276], [6.176, 6.038, 15.883], [6.942, 6.147, 13.465], [0.676, 6.16, 13.765], [10.226, 1.043, 17.273], [5.929, 1.003, 17.968], [2.29, 8.314, 19.895], [2.945, 9.482, 15.307], [6.919, 0.378, 14.912], [7.438, 1.214, 19.173], [5.168, 3.927, 15.778], [6.206, 4.638, 14.496], [10.012, 2.4, 18.398]]}, "run_times": ["melt and quench of 2 cells with the learned potential PET-MAD, 64 runs (174 atoms): 2,205 to 5,605 s each on 4 vCPUs (AMD EPYC, Intel Xeon).", "r²SCAN relaxation, 128 runs (174 atoms): 479 to 16,549 s each on 16 vCPUs (AMD EPYC, Intel Xeon).", "HSE06 single point, 4 runs (174 atoms): 662 to 1,140 s each on 16 vCPUs (AMD EPYC, Intel Xeon)."]}